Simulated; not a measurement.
{"formula": "GdDyS2Cl2", "space_group": "Pmm2", "property": "effective masses", "method": {"name": "r²SCAN+rVV10 without spin–orbit coupling or phonons, as the bare bands' conductivity masses, averaged over each edge's carriers at 300 K", "program": "Our DFT code and BoltzTraP2 26.3.1"}, "notes": ["The layers lie in the ab plane.", "A carrier's mass is the harmonic mean over directions.", "The distance to the next band is the least at one k-point, among the states within 0.1 eV of the edge.", "Spin–orbit coupling on its heavy atoms can change the masses markedly.", "Real 4f levels, which are left out, can lie within the gap, and then take the place of a band edge.", "The moments are held in their order, which a real crystal may have lost at 300 K. Another order, even of nearly the same energy, can halve or double a heavy mass.", "Values are capped at 50 mₑ. A heavier mass is only rough, and the interpolation's noise can make it far too light.", "The remaining notes are on the crystal's structure and ground state.", "Dy is calculated as trivalent, with its 4f electrons held in the core, so their moment and levels are left out. Its PAW file is pslibrary's, regenerated with an added f projector that was set by agreement with VASP.", "The gap in r²SCAN+rVV10 is usually too narrow, but the 4f levels that are left out, above all Pr's and Tb's, can really lie inside a wide gap, and make the real one narrower still.", "r²SCAN+rVV10 can choose the wrong magnetic order, or give one to a crystal that really has none."], "caution": "Some of these results are doubtful; see the notes after them.", "structure": {"cell": {"a": 4.03, "b": 5.351, "c": 7.418}, "sites": [["Gd", "1a", 0, 0, 0], ["Dy", "1d", 0.5, 0.5, 0.3193], ["S", "1b", 0, 0.5, 0.0686], ["S", "1c", 0.5, 0, 0.2565], ["Cl", "1b", 0, 0.5, 0.5542], ["Cl", "1c", 0.5, 0, 0.7598]], "relaxed_in": "r²SCAN+rVV10", "starting_structure": "a calculated one from the Open Quantum Materials Database"}, "values": {"electron_mass_mₑ": 7.8, "electron_masses_by_direction_mₑ": {"along b": 4.8, "along a": 8.1, "along c": 19}, "electron_mass_within_layers_mₑ": 6.0, "electron_density_of_states_mass_mₑ": 10, "effective_density_of_conduction_states_at_300_K_per_cm3": 8.2e+20, "distance_to_the_next_conduction_band_of_its_spin_eV": 0.01, "hole_mass_mₑ": 0.54, "hole_masses_by_direction_mₑ": {"along b": 0.21, "along a": 1.3, "along c": "over 50"}, "hole_mass_within_layers_mₑ": 0.36, "hole_density_of_states_mass_mₑ": 1.8, "effective_density_of_valence_states_at_300_K_per_cm3": 6.3e+19, "distance_to_the_next_valence_band_of_its_spin_eV": 0.13}, "ground_state": {"method": "r²SCAN+rVV10", "program": "our DFT code", "energy_above_hull_meV_per_atom": 32, "magnetic_order_without_the_4f_moments_of_Dy": "antiferromagnetic"}, "notes_on_the_results": {"notes": ["Holes: 0.21 mₑ along b, 1.30 along a and 430 along c, with a harmonic mean of 0.54. Within the layers the mass runs from 0.21 mₑ along b to 1.30 along a, with a harmonic mean of 0.36. Their density-of-states mass, with all bands and valleys, is 1.85 mₑ. At the edge's own wavevector, the next band of its spin lies 0.19 eV lower. Among the states within 0.1 eV of the edge, that vertical distance falls to about 0.13 eV.", "HSE06 puts a band edge in another valley, so the masses may differ from these.", "The magnetic cell is twice as large as the crystal's primitive cell. That folds the bands, so the next band can be the same one, brought from another wavevector.", "The remaining notes are on the crystal's structure and ground state.", "The crystal's relaxation moved far from the starting structure."], "on_the_method": {"known_error": "We have no test on magnets or on bands as narrow as its electrons', whose masses depend strongly on the functional, and whose real carriers often hop as small polarons."}}, "run_times": {"this_property": ["Our DFT code, r²SCAN+rVV10 single point with band energies, 7 runs (12 atoms, 128 k-points, spin-polarised): from 27 s (bands at 1 k-point) to 1.7 min (bands at 320 k-points) on 16 vCPUs (Intel Xeon), summing to 7.9 min.", "BoltzTraP2, band interpolation and Boltzmann transport (12 atoms, 22 bands, 748 irreducible k-points): 26 s on 4 vCPUs (AMD EPYC).", "Together these used 2.1 vCPU-hours."]}}